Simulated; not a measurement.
{"formula": "BaCaCuF6", "space_group": "Imma", "property": "magnetic ordering temperature, exchange couplings and magnons", "method": {"name": "r²SCAN+U (U = 3 eV on Cu) fit to collinear orders' energies, with a classical Monte Carlo", "program": "The DFT code and UppASD 6.0.2", "known_error": "Our tests had too few crystals with such spins to give its error."}, "notes": ["These values belong to the calculated collinear order, which may well not be the real one, and another order would have others.", "The couplings are from the energies of collinear orders, with the relaxed crystal held. 14 runs were made, in cells of up to 36 atoms. The k-meshes have 24 to 48 points.", "The Curie–Weiss temperature is much rougher than an ordering temperature, and can have the wrong sign where couplings compete.", "With the same couplings, quantum spins S would have mean-field and Curie–Weiss temperatures (S + 1)/S times as large as these classical ones.", "With a U the couplings and magnons may still be too strong. Classical spins order too low, which can hide that in the temperature.", "The remaining notes are on the crystal's structure and ground state.", "In our tests on five chlorides and bromides, the gap in r²SCAN with a U was up to 1.5 eV too narrow. We have tested no fluoride, whose gap may be several eV too narrow.", "r²SCAN+U can choose the wrong magnetic order, or give one to a crystal that really has none."], "values": {"neel_temperature_K": null}, "structure": {"cell": {"a": 7.216, "b": 7.332, "c": 9.971}, "sites": [["Ba", "4e", 0, 0.25, 0.664], ["Ca", "4c", 0.25, 0.25, 0.25], ["Cu", "4a", 0, 0, 0], ["F", "4e", 0, 0.25, 0.1133], ["F", "4e", 0, 0.25, 0.3916], ["F", "16j", 0.1896, 0.0507, 0.8679]], "relaxed_in": "r²SCAN+U (U = 3 eV on Cu)", "starting_structure": "a calculated one from the Alexandria database"}, "ground_state": {"method": "r²SCAN+U", "program": "dft", "energy_above_hull_meV_per_atom": 64, "magnetic_order": "antiferromagnetic"}, "notes_on_the_results": {"notes": ["Without a U, this fit gave KCuF₃ five times its measured temperature, so with spins on Cu none of the figures below is given as a value.", "They are fitted to E = −Σ J e·e over pairs of unit vectors, so a positive J favours parallel spins. There are 6 couplings, out to 7.3 Å, which take in those of longer bonds. Of the couplings, 4 are too small to tell from none, and taken as none. The fit misses the energies by 0.03 meV per spin, where those energies span 1.2 meV per spin. So large a misfit could hide weak couplings that matter, so the results are rough. The spins are Cu 1.0 μB, by the orders' net moments.", "The chief couplings in meV, each with the first atom's number of such neighbours and how their spins lie: Cu–Cu −0.03 (2 at 3.67 Å, opposed), −0.27 (4 at 6.15 Å, opposed).", "All of one atom's couplings add up to: Cu +1.16 meV. In such a sum each counts as positive where it favours this order. In the model, parallel spins lie 1.2 meV per spin above this order, with the structure held.", "In the model this order is stable against every small turn, so no spiral, canting or other order lies lower.", "In a classical Monte Carlo (UppASD) it orders at 2.8 K, against 4.5 K in mean field. The Curie–Weiss temperature is −4.5 K for these classical spins.", "Magnons, by UppASD's linear spin-wave theory without anisotropy: their band is 2.3 meV wide, and long waves travel at 1.7 km/s in the fastest direction and 0.31 in the slowest."]}, "run_times": {"this_property": ["r²SCAN+U single point, 2 runs (18 atoms, 48 k-points, spin-polarised): 24 to 28 s each on 4 vCPUs (AMD EPYC).", "r²SCAN+U single point, 12 runs (36 atoms, 24 k-points, spin-polarised): 16 to 31 s each on 16 vCPUs (AMD EPYC), summing to 4.5 min.", "UppASD, classical Heisenberg Monte Carlo temperature scan with the model's ground state and spin waves (2 spins and 6 couplings per cell, supercells of some thousands of spins): 24 s on 16 vCPUs (AMD EPYC).", "Together these used 83 vCPU-minutes."]}}